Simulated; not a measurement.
{"formula": "As2Te3", "space_group": "C2/m", "property": "a dopant's or impurity's charge states, levels and formation energy", "of": {"defect": "Cl on Te's site", "site": ["Te", "4i", 0.1283, 0, 0.9679]}, "series": ["Guests on Te's site in As2Te3 (C2/m)", "Cl on Te's site in different crystals"], "results": {"r²SCAN+rVV10": {"method": {"name": "r²SCAN+rVV10 supercell at one k-point, searched from several starting structures in PBEsol, corrected for its size, and set against HSE06's band edges", "program": "VASP 6.6.1 for the supercells and the alignment of the band edges, and our DFT code for the host's permittivities, gap in HSE06 and competing phases, with our own scripts for the search, the relaxations and the size correction", "known_error": "As it's run here, 16 levels of single donors were 0.12 eV from measured ones on average, or 39% of their mean depth. It gave no value for 4 more, which may be the harder ones. For impurities of all sorts it missed our pass mark in Ge, since it lacked over a fifth of the levels and it often mistook the change from one guest to another: 29 levels were 24% of the gap off on average, and mostly too high. The tests of the method as it's run here weren't blind: the calculation, and our rules for which values count, were refined after results on those cases had been seen, though nothing was fitted to them. With earlier builds and no larger supercell, a blind test missed our pass mark on 20 donors, whose depths were 0.15 eV from measured ones on average (75% of the mean depth). Formation energies were checked only for 8 interstitial 3d metals in Si, and were 0.43 eV (16%) from measured ones on average, and mostly too low.", "formation_energies": "They are VASP's, and aren't shifted to our DFT code's, since no repeat in that code gave one. Only one of the host's elements is set by our DFT code's formation energy of the host. VASP's PAW files here are lighter, and on 247 binary compounds such files' formation energies differed from our DFT code's by 2% on average, but by up to 0.6 eV an ion in oxides."}, "values": {"stable_charges": null, "transition_levels": null, "formation_energy_with_fermi_level_at_valence_band_top_eV": null, "formation_energy_with_fermi_level_in_mid_gap_eV": null}}, "HSE06": {"method": {"name": "HSE06 supercell at one k-point, with the atoms relaxed from where r²SCAN+rVV10 left them after a search in PBEsol, and corrected for its size", "program": "Our DFT code, after the semilocal runs in VASP 6.6.1, with our own scripts for the search, the relaxations and the size correction", "known_error": "As it's run here, 19 levels of single donors were 0.10 eV from measured ones on average, or 32% of their mean depth. It gave no value for 1 more, which may be the harder ones. For impurities of all sorts it missed our pass mark in Ge, since it lacked over a fifth of the levels and it often mistook the change from one guest to another: 30 levels were 24% of the gap off on average, and mostly too high. The tests of the method as it's run here weren't blind: the calculation, and our rules for which values count, were refined after results on those cases had been seen, though nothing was fitted to them. With an earlier build of VASP, no larger supercell and the atoms held, a blind test missed our pass mark on 20 donors, whose depths were 0.13 eV from measured ones on average (59% of the mean depth)."}, "values": {"stable_charges": null, "transition_levels": null}}, "DD-RSH-CAM": {"method": {"name": "DD-RSH-CAM supercell at one k-point, with the atoms relaxed from where r²SCAN+rVV10 left them after a search in PBEsol, and corrected for its size", "program": "Our DFT code, after the semilocal runs in VASP 6.6.1, with our own scripts for the search, the relaxations and the size correction", "known_error": "As it's run here, 20 levels of single donors were 0.15 eV from measured ones on average, or 50% of their mean depth, and mostly too deep. For impurities of all sorts it missed our pass mark in Ge, since it lacked over a fifth of the levels and it often mistook the change from one guest to another: 30 levels were 23% of the gap off on average, and mostly too high. The tests of the method as it's run here weren't blind: the calculation, and our rules for which values count, were refined after results on those cases had been seen, though nothing was fitted to them. With an earlier build of VASP, no larger supercell and the atoms held, a blind test missed our pass mark on 17 donors, whose depths were 0.19 eV from measured ones on average (79% of the mean depth)."}, "values": {"stable_charges": null, "transition_levels": null}}}, "explaining_quantities": {"about": "These are for the first supercell, and the charges that came out stable, except those whose energy is only an estimate. Each functional relaxes from the last one's structure, and stops once it's predicted to gain under 8 meV more (16 in r²SCAN, after its first step), so distances may be a few hundredths of an Å off its own minimum, or still the last one's. One k-point can split bonds that should be equal, by as much as 6% for a soft centre in a narrow gap, and so a splitting of that size doesn't show a real distortion. A guest's move off its site may be false too. Orbitals are Kohn–Sham ones at the supercell's one k-point, which misses the band edges, and count from that functional's own valence-band top with no correction for the cell's charge, so they aren't transition levels. The nearest atoms needn't all be bonded.", "host_band_edges_on_r²SCAN+rVV10's_structure_with_the_mean_potentials_aligned": {"r²SCAN+rVV10": {"valence_band_top_eV": 0.0, "conduction_band_bottom_eV": 0.52}, "HSE06": {"valence_band_top_eV": -0.15, "conduction_band_bottom_eV": 0.61}}, "r²SCAN+rVV10": {"moments_and_shares": "within VASP's atomic spheres", "nearest_atoms_of_the_replaced_atom_Å": {"As": [2.73, 2.83, 2.83]}, "by_charge": {"+1": {"is_settled": false, "nearest_atoms_Å": {"As": [2.97, 2.97]}, "guest_off_its_site_Å": 0.24, "largest_move_of_a_host_atom_Å": 0.2, "the_cell's_moment_μB": 0, "highest_filled_orbital": {"eV": -0.15, "percent_on_the_guest": 0}, "lowest_empty_orbital": {"eV": 0.64, "percent_on_the_guest": 1}}}}, "HSE06": {"moments_and_shares": "Hirshfeld's and Voronoi's, in our DFT code", "nearest_atoms_of_the_replaced_atom_Å": {"As": [2.7, 2.82, 2.82]}, "by_charge": {"+1": {"is_settled": false, "nearest_atoms_Å": {"As": [2.97, 2.97]}, "guest_off_its_site_Å": 0.26, "largest_move_of_a_host_atom_Å": 0.23, "the_cell's_moment_μB": 0, "highest_filled_orbital": {"eV": -0.18, "percent_on_the_guest": 0}, "lowest_empty_orbital": {"eV": 0.92, "percent_on_the_guest": 1}}}}, "DD-RSH-CAM": {"moments_and_shares": "Hirshfeld's and Voronoi's, in our DFT code", "nearest_atoms_of_the_replaced_atom_Å": {"As": [2.72, 2.82, 2.82]}, "by_charge": {"+1": {"is_settled": false, "nearest_atoms_Å": {"As": [2.96, 2.96]}, "guest_off_its_site_Å": 0.27, "largest_move_of_a_host_atom_Å": 0.22, "the_cell's_moment_μB": 0, "highest_filled_orbital": {"eV": -0.17, "percent_on_the_guest": 0}, "lowest_empty_orbital": {"eV": 0.79, "percent_on_the_guest": 1}}}}}, "structure": {"host": {"relaxed_in": "r²SCAN+rVV10", "relaxed_by": "our DFT code", "cell": {"a": 14.613, "b": 4.022, "c": 9.989, "beta": 94.73}, "sites": [["As", "4i", 0.1175, 0, 0.4386], ["As", "4i", 0.2951, 0, 0.8586], ["Te", "4i", 0.1283, 0, 0.9679], ["Te", "4i", 0.2785, 0, 0.3361], ["Te", "4i", 0.4653, 0, 0.7121]], "starting_structure": "a measured one from the Crystallography Open Database"}, "defect_in_r²SCAN+rVV10": {"supercell_vectors_Å": [[-0.856, 0.0, 9.952], [7.307, -10.054, 0.024], [7.307, 10.054, 0.024]], "the_16_nearest_atoms_from_the_guest_by_charge_Å": {"+1, not settled": [["As", 2.42, 0.0, -0.97], ["As", 0.85, -2.12, 1.9], ["As", 0.85, 2.12, 1.9], ["Te", -2.31, 1.97, -2.25], ["Te", -2.31, -1.97, -2.25], ["Te", 1.47, 2.02, -2.93], ["Te", 1.48, -2.02, -2.93], ["Te", 3.31, -2.05, 0.76], ["Te", 3.31, 2.05, 0.76], ["Te", -0.22, 3.99, 0.06], ["Te", -0.22, -3.99, 0.06], ["Te", 1.56, 0.0, 3.83], ["Te", -4.12, 0.0, 0.74], ["Te", -1.96, -2.0, 3.15], ["Te", -1.96, 2.0, 3.15], ["As", -0.92, 0.0, 4.64]]}}}, "notes": {"on all the methods": ["Charges from +1 to −1 were calculated, in a supercell of 50 atoms whose images lie 10.0 Å apart. There, at one mean-value k-point, away from Γ, VASP relaxed 35 defect structures with PBEsol, and then, with r²SCAN+rVV10, the best at each charge that the defect held. A relaxation stops, often at its first step in the second functional, once it is predicted to gain under 4 meV more in the first or 8 meV in the second (16 after its first step), and that gain is counted. One that runs out of steps may have up to 50 meV left. The size correction (after Kumagai and Oba) uses a static permittivity of 21 to 140 by axis. Each of three sites of Te had its own search through the charges. The numbers here are for the site Te1, on which the defect costs least in PBEsol at a charge of +1.", "At a charge of −1 at least one starting structure didn't settle, or moved atoms too far out for this cell, and is left out. At a charge of −1 the extra electrons spread widely from each of the search's usual starting structures that settled in PBEsol, whose conduction band lies too low. So four distorted starting structures were relaxed again at a k-point where that band lies 0.27 eV higher. The lowest structure that kept those electrons localised wasn't the best at that charge back at the usual k-point. A DX centre isn't ruled out.", "The levels on the other sites are only for information, and are from r²SCAN+rVV10's energies, counted from HSE06's valence-band top. On Te3 it costs 0.14 eV more in mid-gap, and has (+1/0) shallow, under 0.01 eV from the conduction-band bottom by a hydrogen-like model. On Te2 it costs 0.17 eV more in mid-gap, and has (+1/−1) at 0.53 eV.", "Only the nearest neighbours are listed, so longer bonds may be left out.", "An element's sites are numbered in the order in which the structure lists them.", "Every value leaves out spin–orbit coupling, which in r²SCAN+rVV10 narrows the host's gap by 0.14 eV (26%).", "The host was relaxed with its symmetry kept. On a coarser k-mesh that both codes took, VASP's gap with the supercell's PAW files differs from our DFT code's in HSE06 by −0.042 eV (−5.5%), and in DD-RSH-CAM by −0.019 eV (−3.1%). The conduction-band bottom is set by our DFT code's gap, so depths below it from VASP's cells would change by as much against VASP's own.", "DD-RSH-CAM's share of exact exchange comes from the electronic permittivity in r²SCAN, and wasn't made self-consistent. Fitted to the screening in the random-phase approximation on r²SCAN's bands, its inverse range is 1.20 Å⁻¹.", "The search can miss a lower structure. In the quickest 59 settled defects of a random sample, twelve further random starting structures at each charge that they held lowered the least energy at some Fermi level by over 0.1 eV in 8, in r²SCAN's first supercell, and by up to 1.3 eV (26% of that gap). This record's search had no such random structures.", "These energies are the first supercell's alone, at one k-point. ", "To scale any error here, 0.1 eV is 13% of this crystal's gap in HSE06. The tests and other runs of ours that the methods' notes cite mostly used earlier builds of the programs."], "on r²SCAN+rVV10": ["The band edges are HSE06's, by our DFT code, 0.8 eV apart, with the top placed by VASP. Aligned by the mean electrostatic potential, HSE06's valence-band top lies 0.15 eV below r²SCAN+rVV10's, and its conduction-band bottom 0.09 eV above r²SCAN+rVV10's, whose gap is 0.52 eV with the supercell's settings. Unless it is said below, a deep level stays put while those edges move, so its depth changes by that edge's shift.", "The defect's levels aren't settled, since at a charge of −1 a rearrangement reached the far half of the cell. Started from the same rearrangement, the perfect supercell gains nothing that matters in PBEsol, so the rearrangement is the defect's own, and reaches too far for this cell.", "The study goes on without counting those runs of the defect, so none of the numbers below is settled. That leaves no calculated state at a charge of −1, though one there may be stable. It may lie far lower, so any formation energy below may be far too high, and any charge beyond those that were calculated is a guess. As the Fermi level rises through the gap, the defect's charge goes from +1 to 0. (+1/0) is shallow: no deeper state of its electron was found, and a hydrogen-like model with a calculated band mass of 0.18 free-electron masses binds it by under 0.01 eV.", "Formation energy, not settled: 0.28 eV with the Fermi level in mid-gap (−0.10 eV at the valence-band top and 0.66 eV at the conduction-band bottom), under the conditions of growth that favour the defect most, with chemical potentials, counted from the elements at 0 K, of −1.21 eV for Cl and −0.01 eV for Te, in equilibrium with elemental As and solid AsTeCl (structure by analogy). Where the energy is below zero, the defect would form until it had moved the Fermi level.", "These further numbers aren't settled. A state at a charge of −1 isn't counted, since a rearrangement reached the far half of the cell, and some of the charge is in a band. If it is counted, then by r²SCAN+rVV10's own states, at +1 and −1, the uncounted state at a charge of −1 misses being stable by 0.01 eV. A carrier in a wide orbital is counted from its band edge there, and moves with it from r²SCAN to HSE06. The energy of so spread an electron depends on the cell. At its one k-point, the perfect crystal's lowest empty level lies 0.09 eV above the conduction-band bottom.", "The chemical potentials rest on energies at 0 K in r²SCAN+rVV10, by our DFT code, of the elements, the host and any competing phases, each relaxed within its symmetry and searched for lower magnetic states in small cells. Those phases were picked from lists of known and predicted crystals by earlier calculations and learned potentials' estimates, so one may have been missed. Unmeasured cells that seem to be only the host with a little of the guest weren't counted.", "The potentials depend on a compound of which our lists have no measured structure. If it isn't really so stable, the defect would usually cost less."], "on HSE06": ["The defect's levels aren't settled, since at a charge of −1 a rearrangement reached the far half of the cell. Started from the same rearrangement, the perfect supercell gains nothing that matters in PBEsol, so the rearrangement is the defect's own, and reaches too far for this cell. The study goes on without counting those runs of the defect, so none of the numbers below is settled. That leaves no calculated state at a charge of −1, though one there may be stable. It may lie far lower, so any formation energy below may be far too high, and any charge beyond those that were calculated is a guess.", "Our DFT code then relaxed the perfect cell and three of the defect's structures in HSE06, on the same lattice but without dispersion forces. The perfect cell's atoms moved by up to 0.03 Å, which gained 0.08 eV, and the defect's structures were given the same moves beforehand. The valence-band top and the gap of 0.73 eV are HSE06's by our DFT code for the crystal's own cell, whose atoms were relaxed likewise, but on a k-mesh and with its symmetry kept. That narrowed the gap by 0.03 eV.", "At each structure's end our DFT code searched for a lower electronic state, with the net spin free. The atoms were held in that search, so it can miss a state that is lower only once they have moved. For the states that count it found none more than 0.03 eV lower.", "As the Fermi level rises through the gap, the defect's charge goes from +1 to 0. (+1/0) is shallow: no deeper state of its electron was found, and a hydrogen-like model with a calculated band mass of 0.18 free-electron masses binds it by under 0.01 eV.", "Counting from the valence-band top, the study from r²SCAN+rVV10's energies, in HSE06's gap of 0.76 eV on r²SCAN's structure, has (+1/0) shallow, under 0.01 eV from the conduction-band bottom by a hydrogen-like model.", "In HSE06 some of the charge is in a band at a charge of 0, so that state is left out.", "The defect's own relaxation in HSE06 gained 0.03 eV at +1.", "These further numbers aren't settled. A state at a charge of −1 isn't counted, since a rearrangement reached the far half of the cell before the hybrid's own relaxation, and some of the charge is in a band. A state at a charge of 0 isn't counted, since some of the charge is in a band. If they are counted, then by HSE06's own states, at +1, 0 and −1, (+1/−1) lies 0.01 eV below the conduction-band bottom, and (+1/0) lies 0.00 eV inside the conduction band. The energy of so spread an electron depends on the cell. At its one k-point, the perfect crystal's lowest empty level lies 0.16 eV above the conduction-band bottom, and the electron gains up to 0.09 eV by exchange with itself."], "on DD-RSH-CAM": ["The defect's levels aren't settled, since at a charge of −1 a rearrangement reached the far half of the cell. Started from the same rearrangement, the perfect supercell gains nothing that matters in PBEsol, so the rearrangement is the defect's own, and reaches too far for this cell. The study goes on without counting those runs of the defect, so none of the numbers below is settled. That leaves no calculated state at a charge of −1, though one there may be stable. It may lie far lower, so any formation energy below may be far too high, and any charge beyond those that were calculated is a guess.", "Our DFT code then relaxed the perfect cell and three of the defect's structures in DD-RSH-CAM, on the same lattice but without dispersion forces. The perfect cell's atoms moved by up to 0.02 Å, which gained 0.01 eV, and the defect's structures were given the same moves beforehand. The valence-band top and the gap of 0.60 eV are DD-RSH-CAM's by our DFT code for the crystal's own cell, whose atoms were relaxed likewise, but on a k-mesh and with its symmetry kept. That hardly changed the gap. DD-RSH-CAM's share of exact exchange falls from 100% at short range to 3% at long range, which is the inverse of the crystal's electronic permittivity, and is half way between at 0.4 Å.", "At each structure's end our DFT code searched for a lower electronic state, with the net spin free. The atoms were held in that search, so it can miss a state that is lower only once they have moved. For the states that count it found none more than 0.03 eV lower.", "As the Fermi level rises through the gap, the defect's charge goes from +1 to 0. (+1/0) is shallow: no deeper state of its electron was found, and a hydrogen-like model with a calculated band mass of 0.18 free-electron masses binds it by under 0.01 eV.", "Counting from the valence-band top, the study from r²SCAN+rVV10's energies, in HSE06's gap of 0.8 eV, has (+1/0) shallow, under 0.01 eV from the conduction-band bottom by a hydrogen-like model.", "In DD-RSH-CAM some of the charge is in a band at a charge of 0, so that state is left out.", "The defect's own relaxation in DD-RSH-CAM gained 0.02 eV at +1.", "These further numbers aren't settled. A state at a charge of −1 isn't counted, since a rearrangement reached the far half of the cell before the hybrid's own relaxation, and some of the charge is in a band. A state at a charge of 0 isn't counted, since some of the charge is in a band. If they are counted, then by DD-RSH-CAM's own states, at +1, 0 and −1, (+1/−1) lies 0.00 eV below the conduction-band bottom, and (+1/0) lies 0.02 eV inside the conduction band. The energy of so spread an electron depends on the cell. At its one k-point, the perfect crystal's lowest empty level lies 0.14 eV above the conduction-band bottom, and the electron gains up to 0.06 eV by exchange with itself."]}, "run_times": ["HSE06 single point, with a search for lower states, in our DFT code (50 atoms): 590 s on 8 vCPUs (Intel Xeon).", "HSE06 relaxation, with a search for lower states, in our DFT code, 4 runs (50 atoms): 341 to 1,204 s each on 8 vCPUs (AMD EPYC, Intel Xeon).", "HSE06 band edges of the host in our DFT code, 2 runs (10 atoms): 55 to 85 s each on 16 vCPUs (AMD EPYC, Intel Xeon).", "HSE06 relaxation of the host's own cell in our DFT code (10 atoms): 131 s on 8 vCPUs (Intel Xeon).", "DD-RSH-CAM single point, with a search for lower states, in our DFT code (50 atoms): 337 s on 8 vCPUs (AMD EPYC).", "DD-RSH-CAM relaxation, with a search for lower states, in our DFT code, 4 runs (50 atoms): 358 to 842 s each on 8 vCPUs (AMD EPYC).", "DD-RSH-CAM band edges of the host in our DFT code, 2 runs (10 atoms): 92 to 96 s each on 16 vCPUs (Intel Xeon).", "DD-RSH-CAM relaxation of the host's own cell in our DFT code (10 atoms): 118 s on 8 vCPUs (Intel Xeon)."]}